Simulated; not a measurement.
{"defect": "Si in place of Ga", "passivant": "H", "place": "2.3 Å into the β-Ga₂O₃ from interface 1, β-Ga₂O₃(-201) under amorphous Al₂O₃", "stack": "amorphous Al₂O₃ on β-Ga₂O₃(-201)", "series": ["H beside an impurity on one Ga site of β-Ga₂O₃ (at Ga49) in a stack of amorphous Al₂O₃ on β-Ga₂O₃(-201), by the impurity"], "model": "The clean cell has 270 atoms and is 10.6 × 10.6 Å in the plane. It repeats 14 Å of β-Ga₂O₃ and 11 Å of amorphous Al₂O₃, with no vacuum. The periodic stack has 14 Å of β-Ga₂O₃(-201), at its own lattice, and 11 Å of amorphous Al₂O₃, with two abrupt interfaces and no hydrogen. The glass was melted and quenched between the crystal's faces, with springs to keep the crystal whole, on the learned potential NEP89, and then annealed on the learned potential PET-MAD, while a restraint kept the layers from polarising along the normal. This one was chosen from 8 that r²SCAN relaxed, by their energies, gaps, built-in fields and odd coordinations. r²SCAN aged it by keeping whichever of 350 local disturbances lowered it, and relaxed its atoms and its period. It keeps a mean in-plane tension of 4 GPa, the interfaces' own included. It is one model of many possible local structures. The Al₂O₃ has partly ordered, following the crystal, with its O in five planes, so it is no true glass, though its band edges are taken as the glass's.", "method": "Plane-wave PAW DFT in our DFT code, with waves that fade out about a cutoff of 510 eV and end at 561, the one k-point (¼, ¼, ¼) and 0.01 eV of Gaussian smearing. The meta-GGA r²SCAN and the screened hybrid HSE06 each relaxed all the atoms, at a fixed lattice. The learned potential PET-MAD, which knows no charge, relaxed 46 starts of the bare defect and 78 with the passivant, and proposed their forms. Rough neutral single points, and then the relaxed states' orbitals, suggested which charges could be stable with the Fermi level between about 0.0 and 4.4 eV on HSE06's scale below. No charge past ±4 was tried, nor past ±2 in a cell that differs from the clean one only by an O atom or an added H. r²SCAN relaxed the likeliest forms, and any that were built by rule, with the charge +1 or 0 when bare and +4, +3, +2 or 0 with the passivant. In each charge that the bare defect or the passivated one held, it also relaxed any new form among the lowest two that another learned potential found from those forms and 32 or more distortions. For the bare and the passivated defect that search had two rounds, whose starts and forms are counted together, repeats included. The second had more and other distortions, and handed up to twice as many forms to r²SCAN. HSE06 relaxed the lowest of them, and further starts. Each charge's lowest state was then solved again with a free spin and a search for lower electronic states. A charge counts only if it stays at the defect, and its periodic images are removed by this study's own solution of Komsa and Pasquarello's model for layered dielectrics. The single points are only of the charges that HSE06 holds. So small a cell can't show a shallow level. A layer's band edges are calculated apart, in the same functional on a k-mesh, and lined up by the potential at its inner atoms. They are the bulk material's, and lack a thin layer's confinement, though a monolayer's are those of the lone sheet. A crystal's have r²SCAN's shift from spin–orbit coupling, which nothing else has, and a glass's lie in the tails of its bands. No energy has vibrations or temperature.", "known_errors": "Against 10 measured activation energies of H₂'s reaction with dangling bonds and of the H's loss, with zero-point terms, HSE06 was 0.35 eV off on average (16% of their size). That missed our marks, but beat predicting no change between like cases. The others' mean misses were: HISS 0.36 eV (17%), r²SCAN 0.39 eV (18%). At the Si and Ge of a channel, its barriers counted from H₂ in the gas were on average 0.33 eV too low (21%), and its energies to free an H atom 0.48 eV too high (18%). Some of the measured barriers count from H₂ dissolved in the oxide, which could move that first error by 0.1 eV (6%) either way. Those are all in Si, SiGe, SiC or SiO₂, and no other material's, passivant's or step's energy was checked. r²SCAN's anharmonic X–H stretches were on average 2.6% from 12 measured ones, some of them on free surfaces. That failed our check, as it did no better between like cases than predicting no change. Against 10 measured levels of dangling bonds at Si and SiC under SiO₂, HSE06 was 0.58 eV off on average (28% of the gap). That failed our check, as it did no better between like cases than predicting no change. On Si its +1/0 levels were on average 0.31 eV too low (28%), and its 0/−1 levels 0.13 eV too high (12%). On SiC those of a C adatom over a second-layer C, which may not be the measured centre, were 2.01 eV too high (62%). Against 46 measured levels of main-group defects in bulk crystals, placed in the middle of such stacks' channels, HSE06 gave a value for 43, and was 0.13 eV off on average (7% of the gap). That missed our marks, but beat predicting no change between like cases. Against 24 measured levels of transition metals placed likewise, HSE06 was 0.18 eV off on average (13% of the gap). That passed our check. Against 9 measured levels in insulators, which are less surely assigned, HSE06 gave a value for 7, and was 0.54 eV off on average (8% of the insulator's calculated gap), mostly too low. That missed our marks, but beat predicting no change between like cases. Against 36 measured valence offsets at insulators, HSE06 was 0.73 eV off on average (36% of their size), mostly too low. That missed our marks, but beat predicting no change between like cases. HSE06's isotropic hyperfine couplings were a median of 22% from 9 measured ones. That missed our marks, but beat predicting no change between like cases. This stack's HSE06 barrier for holes from β-Ga₂O₃ into amorphous Al₂O₃, as a mean over its interfaces, is 0.77 eV (14% of the latter layer's calculated gap) under the median of 3 laboratories' measurements, which span 0.8 eV. A 4×4 k-mesh moved r²SCAN's formation energies of seven defects by up to 0.03 eV (about 1%) in a stack on Si that is 12 Å wide, and a Si vacancy's by 0.18 eV (about 5%) in one of 11 Å. The search for forms had one round unless the method says two, and it can miss a lower one, above all in a glass. After one round, a harder search put some charge over 0.1 eV lower in r²SCAN in 18 of 70 random defects, by 0.55 eV on average (19% of those formation energies) and up to 1.3. After two, a third round did so in 8 of 50 others, by 0.47 eV on average (23% of those formation energies) and up to 1.0. A state with fewer than two unpaired electrons had our DFT code's light search for lower electronic states, and its standard one lowered none of 180 such states. In 139 defects, VASP's r²SCAN levels on the same structures differed by 0.02 eV on average (0.8% of the first layer's HSE06 gap). In 73 cases drawn at random, a wider search from another seed found a passivated form over 0.1 eV lower in r²SCAN for 21, by up to 3.44 eV (74% of its binding energy). In 69 cases, VASP's r²SCAN binding energy on the same structures differed by 0.03 eV on average (0.5%).", "notes": ["The lone interstitial: In HSE06's charge +1 it brings the new bond O105–H271.", "In HSE06 the valence band of amorphous Al₂O₃ reaches into the gap of β-Ga₂O₃, to 0.69 eV, so a level or a Fermi level under that lies in that band.", "Bare: None of the other charges that were tried gave HSE06 a deep level in that range. This cell can't show a shallow level.", "With the passivant: Other charges were tried only in r²SCAN, which gave none that HSE06 took up. This cell can't show a shallow level.", "With the passivant: In charge +2 it lies 1.1 Å into the β-Ga₂O₃ from interface 1, β-Ga₂O₃(-201) under amorphous Al₂O₃."], "conventions": "Edges, levels and orbitals count from each functional's own valence edge of β-Ga₂O₃, where that layer comes nearest to the bare defect, though a lone interstitial inside that layer counts from the edge at its own place. A built-in field makes that edge vary with depth, which moves any energy that changes the charge. A binding energy is what it takes to remove the passivant, and a reaction energy is negative where passivation gives energy off. An energy at an edge or at mid-gap has the Fermi level there in β-Ga₂O₃, and each defect in its lowest held charge. Atoms keep their numbers in the clean stack, added ones follow those, and z runs across the layers. Each near atom is at its periodic image nearest the defect, so a bond may cross the cell's edge. An IAO charge is an atom's charge in our DFT code's intrinsic atomic orbitals.", "band_edges_eV": {"HSE06": {"β-Ga₂O₃": {"valence": 0.0, "conduction": 4.19}, "amorphous Al₂O₃": {"valence": 0.69, "conduction": 6.12}}, "HISS": {"β-Ga₂O₃": {"valence": 0.0, "conduction": 5.35}, "amorphous Al₂O₃": {"valence": 0.75, "conduction": 7.26}}, "TASK": {"β-Ga₂O₃": {"valence": 0.0, "conduction": 4.22}, "amorphous Al₂O₃": {"valence": 0.74, "conduction": 6.86}}, "r²SCAN": {"β-Ga₂O₃": {"valence": 0.0, "conduction": 3.02}, "amorphous Al₂O₃": {"valence": 0.68, "conduction": 5.05}}, "G₀W₀ from HSE06, in the bulk crystal, on HSE06's scale, with no like correction to the defect's levels": {"known_error": "G₀W₀'s edges aren't shown to be better than the hybrids'. It has no vertex terms or vibrations, its gap of Si is 1.41 eV, or 26% over the 1.12 measured at room temperature, and a start from r²SCAN made seven crystals' gaps 6 to 15% narrower.", "β-Ga₂O₃": {"valence": -1.09, "conduction": 4.38}}}, "binding_energy_eV": {"against a free H atom": {"at the valence edge": {"HSE06": 5.35, "HISS": 6.06, "r²SCAN": 4.47}, "at mid-gap": {"HSE06": 3.25, "HISS": 3.38, "r²SCAN": 2.96}, "at the conduction edge": {"HSE06": 1.16, "HISS": 0.71, "r²SCAN": 1.45}}, "against interstitial H, as found at one place 4.3 Å into the β-Ga₂O₃": {"at the valence edge, where HSE06 gives that the charge +1": {"HSE06": 0.05, "r²SCAN": 0.01}, "at mid-gap, where HSE06 gives that the charge +1": {"HSE06": 0.05, "r²SCAN": 0.01}, "at the conduction edge, where HSE06 gives that the charge +1": {"HSE06": 0.05, "r²SCAN": 0.01}}}, "reaction_energy_at_mid-gap_eV": {"exchanging atoms with H₂ molecules": {"HSE06": -0.99, "HISS": -1.12, "r²SCAN": -0.62}}, "effect on the gap of β-Ga₂O₃": {"bare, it has the charge +1 across the gap, as a fixed charge or an ionised donor; with the passivant, it has the charge +2 across the gap, as a fixed charge or an ionised donor": ["HSE06", "HISS", "r²SCAN"]}, "lowest_held_charges_as_the_Fermi_level_rises_through_that_gap": {"bare": {"HSE06": ["+1"], "HISS": ["+1"], "TASK": ["+1"], "r²SCAN": ["+1"]}, "passivated": {"HSE06": ["+2"], "HISS": ["+2"], "r²SCAN": ["+2"]}}, "charge_transition_levels_eV": {"bare": "No deep level was found.", "passivated": "No deep level was found."}, "agreement_of_the_functionals": {"spread_of_the_binding_energy_at_mid-gap": "0.42 eV, or 13% of HSE06's binding energy", "all_give_the_reaction_with_the_elements_one_sign": true, "all_give_one_effect_on_the_gap": true}, "bare_at_mid-gap_in_HSE06": [{"charge": "+1", "net_spin_moment_mu_B": 0, "atoms": [{"atom": "Si271", "bonds_angstrom": {"O101": 1.777, "O148": 1.789, "O109": 1.793, "O115": 1.829, "O130": 1.859, "O126": 1.925}, "iao_charge": 1.67}], "new_bonds_angstrom": {"O101–Si271": 1.78, "O109–Si271": 1.79, "O115–Si271": 1.83, "O126–Si271": 1.92, "O130–Si271": 1.86, "O148–Si271": 1.79}, "largest_move_of_a_host_atom_angstrom": {"within 5 Å": 0.21, "beyond": 0.05}, "included_correction_for_periodic_images_eV": 0.09}], "passivated_in_HSE06": [{"charge": "+2", "net_spin_moment_mu_B": 0, "atoms": [{"atom": "Si271", "bonds_angstrom": {"O101": 1.769, "O109": 1.79, "O148": 1.795, "O115": 1.838, "O130": 1.853, "O126": 1.934}, "iao_charge": 1.67}, {"atom": "H272", "bonds_angstrom": {"O251": 1.001}, "iao_charge": 0.37}, {"atom": "Al179", "bonds_angstrom": {"O261": 1.835, "O264": 1.855, "O269": 1.869, "O233": 1.883, "O210": 1.928}, "iao_charge": 1.32, "iao_charge_in_the_clean_stack": 1.28}, {"atom": "O251", "bonds_angstrom": {"H272": 1.001, "Al180": 1.784, "Al154": 1.861}, "bond_angles_degrees": [100.3, 101.0, 133.1], "iao_charge": -0.79, "iao_charge_in_the_clean_stack": -0.9}], "new_bonds_angstrom": {"O101–Si271": 1.77, "O109–Si271": 1.79, "O115–Si271": 1.84, "O126–Si271": 1.93, "O130–Si271": 1.85, "O148–Si271": 1.8, "O251–H272": 1.0}, "broken_bonds_angstrom": {"Al179–O251": 2.88}, "largest_move_of_a_host_atom_angstrom": {"within 5 Å": 0.54, "beyond": 0.12}, "included_correction_for_periodic_images_eV": 0.29, "near_atoms_angstrom": {"O130": [0.61, -0.29, -0.19], "Al180": [0.72, -0.12, 1.59], "Ga55": [-0.59, 1.13, -1.3], "Si271": [0.2, -1.83, -1.13], "H272": [-0.2, 1.83, 1.13], "O137": [-2.11, 0.57, -0.24], "O251": [-0.24, 1.32, 1.99], "O115": [-0.87, -0.74, -2.16], "O126": [-1.39, -2.1, -0.07], "O140": [0.0, 2.65, -0.2], "Ga48": [2.4, 0.25, -1.23], "O109": [1.65, -1.4, -2.1], "O148": [1.15, -2.79, 0.06], "Al171": [2.76, 2.07, 1.68], "O101": [-0.3, -3.26, -2.04], "O264": [-2.87, -0.96, 2.6], "Ga60": [-1.16, 3.93, 0.5], "Al154": [0.0, 2.71, 3.21], "O224": [1.65, 3.21, 2.5], "Al179": [-2.58, 0.62, 3.53], "O233": [-3.41, 1.82, 2.34], "O240": [-1.17, 3.8, 2.33], "O269": [-1.22, -0.17, 4.54], "O210": [-1.78, 2.24, 4.19], "O261": [-4.16, 0.56, 4.45]}}], "hydrogen's_vibrations_in_r²SCAN": {"charge": "+2", "stretches_with_only_that_bond's_atoms_moving_per_cm": [{"bond": "O251–H272", "length_angstrom": 1.005, "with_H": {"harmonic": 2915, "anharmonic_fundamental": 2485}, "with_D": {"harmonic": 2122, "anharmonic_fundamental": 1900}}], "harmonic_modes_of_its_H_with_all_other_atoms_held_per_cm": [869, 1338, 2842], "their_zero_point_energy_eV": {"H": 0.313, "D": 0.221}}, "higher_forms_with_the_passivant": {"charge +2": {"r²SCAN": [{"eV_higher": 0.4, "net_spin_moment_mu_B": 0, "new_bonds_angstrom": {"O101–Si271": 1.77, "O109–Si271": 1.79, "O115–Si271": 1.87, "O126–Si271": 1.95, "O130–Si271": 1.85, "O137–H272": 1.0, "O148–Si271": 1.78}}, {"eV_higher": 0.63, "net_spin_moment_mu_B": 0, "new_bonds_angstrom": {"O101–Si271": 1.77, "O109–Si271": 2.06, "O109–H272": 0.98, "O115–Si271": 1.83, "O126–Si271": 1.78, "O130–Si271": 1.84, "O148–Si271": 1.76}}, {"eV_higher": 0.71, "net_spin_moment_mu_B": 0, "new_bonds_angstrom": {"O93–H272": 1.0, "O101–Si271": 1.8, "O109–Si271": 1.82, "O115–Si271": 1.8, "O126–Si271": 1.89, "O130–Si271": 1.84, "O148–Si271": 1.83}}, {"eV_higher": 0.79, "net_spin_moment_mu_B": 0, "new_bonds_angstrom": {"O101–Si271": 1.75, "O109–Si271": 1.76, "O115–Si271": 1.75, "O126–Si271": 1.89, "O130–Si271": 1.84, "O148–Si271": 2.09, "O148–H272": 1.02}}, {"eV_higher": 0.95, "net_spin_moment_mu_B": 0, "new_bonds_angstrom": {"O101–Si271": 1.78, "O109–Si271": 1.8, "O115–Si271": 1.82, "O126–Si271": 1.93, "O130–Si271": 1.86, "O132–H272": 0.98, "O148–Si271": 1.79}}, {"eV_higher": 0.99, "net_spin_moment_mu_B": 0, "new_bonds_angstrom": {"O101–Si271": 1.77, "O109–Si271": 1.79, "O115–Si271": 1.76, "O126–Si271": 1.86, "O130–Si271": 1.82, "O148–Si271": 2.03, "O148–H272": 1.05}}, {"eV_higher": 1.26, "net_spin_moment_mu_B": 0, "new_bonds_angstrom": {"O77–Si271": 1.71, "O101–Si271": 1.62, "O109–Si271": 1.62, "O115–Si271": 1.64, "O148–H272": 0.97}, "broken_bonds_angstrom": {"Ga34–O77": 2.36}}]}}, "charges_tried_and_not_held_with_the_passivant": {"r²SCAN": {"+4": "a hole lay in the stack's own filled states, wholly or in part", "+3": "a hole lay in the stack's own filled states, wholly or in part", "0": "an electron lay in the stack's own empty states, wholly or in part"}}, "run_times": ["r²SCAN relaxation in our DFT code, 24 runs (270 to 271 atoms): 60 to 564 s each on 16 vCPUs (AMD EPYC, AMD EPYC 9755, AMD EPYC 9R45, Intel Xeon, Intel Xeon 6975P-C).", "search of the defect's forms with the learned potential PET-MAD, 6 runs (270 to 271 atoms): 179 to 426 s each on 16 vCPUs (Intel Xeon).", "r²SCAN single point with a search for lower states in our DFT code, 3 runs (270 to 271 atoms): 108 to 288 s each on 16 vCPUs (AMD EPYC, Intel Xeon 6975P-C, Intel Xeon Platinum 8488C).", "r²SCAN rough single points on the proposed forms in our DFT code, 14 runs (270 to 271 atoms): 84 to 859 s each on 16 vCPUs (AMD EPYC, AMD EPYC 9755, Intel Xeon, Intel Xeon 6975P-C).", "r²SCAN relaxation in our DFT code, 24 runs (270 to 271 atoms): 10 to 27 s each on one H100.", "relaxations with a learned potential, and not DFT, 9 runs (270 to 271 atoms): 8 to 20 s each on one shared H100.", "r²SCAN single point with a search for lower states in our DFT code, 3 runs (270 to 271 atoms): 12 to 13 s each on one H100.", "HSE06 relaxation in our DFT code, 4 runs (270 to 271 atoms): 278 to 2,872 s each on 16 vCPUs (AMD EPYC, Intel Xeon, Intel Xeon 6975P-C).", "HSE06 single point with a search for lower states in our DFT code, 3 runs (270 to 271 atoms): 558 to 872 s each on 32 vCPUs (AMD EPYC, Intel Xeon).", "HSE06 relaxation in our DFT code, 3 runs (270 to 271 atoms): 16 to 26 s each on one H100.", "HSE06 single point with a search for lower states in our DFT code, 2 runs (270 to 271 atoms): 36 to 37 s each on one H100.", "HISS single point with a search for lower states in our DFT code, 2 runs (270 to 271 atoms): 54 to 60 s each on one H100.", "HISS single point with a search for lower states in our DFT code (270 atoms): 734 s on 32 vCPUs (AMD EPYC).", "TASK single point with a search for lower states in our DFT code (270 atoms): 14 s on one H100.", "TASK single point with a search for lower states in our DFT code (270 atoms): 107 s on 16 vCPUs (AMD EPYC).", "r²SCAN displacements of hydrogen in our DFT code (271 atoms): 1,474 s on 16 vCPUs (Intel Xeon Platinum 8259CL)."]}